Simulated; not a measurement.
{"formula": "HfS2", "space_group": "R-3m", "property": "spin–orbit splittings at the band edges", "method": {"name": "r²SCAN with spin–orbit coupling", "program": "dft", "known_error": "In our tests on 11 semiconductors with no atom heavier than tellurium, r²SCAN's split-off energies were typically 5% under the measured ones (in Carrier and Wei, arXiv:cond-mat/0403409), while its gaps are usually too narrow, and its spin splittings have had only one test against measurement (Sakano et al., arXiv:1205.3005)."}, "notes": ["The bands, and so the gap, were made self-consistent with spin–orbit coupling, with no atom moved.", "The crystal has an inversion, which with time reversal keeps every level twofold, so no band's spins are split.", "Coordinates of k are in the reciprocal axes of the conventional cell.", "The remaining notes are on the crystal's structure and ground state.", "The gap in r²SCAN+rVV10 is typically 20 to 30% too narrow, by our tests."], "caution": "The crystal's structure or ground state is in some doubt; see the notes after the results.", "structure": {"cell": {"a": 3.633, "c": 18.021}, "sites": [["Hf", "3a", 0, 0, 0], ["S", "6c", 0, 0, 0.2536]], "relaxed_in": "r²SCAN+rVV10", "starting_structure": "a calculated one from the Alexandria database"}, "values": {"r²SCAN_gap_without_the_coupling_eV": 1.28, "r²SCAN_gap_with_the_coupling_eV": 1.27, "valence_top_at": "near k = (0.07, 0.06, 0.01)", "conduction_bottom_at": "zone-boundary point k = (0, 0.5, 1)", "valence_spin_splitting_meV": 0, "valence_spin_splitting_coefficient_α_eV_Å": 0, "conduction_spin_splitting_meV": 0, "conduction_spin_splitting_coefficient_α_eV_Å": 0}, "measured": ["Measured on HfS2 (P-3m1): band gap 1.9 eV.", "Measured on HfS2 (P-3m1): band gap 1.96 eV (n-type).", "Measured on HfS2 (1T layered, P-3m1): band gap 2.0 eV."], "ground_state": {"method": "r²SCAN+rVV10", "program": "dft", "energy_above_hull_meV_per_atom": 7, "magnetic_order": "none"}, "notes_on_the_results": {"notes": ["Without the coupling, neither edge is a threefold level that lies clear of the other bands, so no split-off energy is given.", "The remaining notes are on the crystal's structure and ground state.", "The crystal lies 7 meV per atom above another structure of this formula, in space group P-3m1."]}, "run_times": {"this_property": ["r²SCAN single point, 2 runs (3 atoms): 3 s (196 k-points) and 4 s (500 k-points) on 4 vCPUs (AMD EPYC).", "r²SCAN single point with band energies, 2 runs (3 atoms, 196 k-points): 5 s (bands at 16 k-points) and 6 s (bands at 99 k-points) on 4 vCPUs (AMD EPYC).", "r²SCAN+SOC single point with band energies (3 atoms, 196 k-points, with a search for the band edges over many further k-points): 8 s on 4 vCPUs (AMD EPYC).", "Together these used 1.7 vCPU-minutes."]}}